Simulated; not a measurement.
{"film": "Ru", "face": "Ru(10-11)", "precursor": "Ru(chd)(CO)3", "co_reactants": ["O2", "H2"], "abbreviations": {"chd": "1,3-cyclohexadiene, C6H8", "C6H6": "benzene, C6H6"}, "about": "A calculated cycle of thermal atomic layer deposition (ALD), in growth on one face of the film itself, so it says nothing of nucleation on another material. Its values are calculated, and use a measurement only where they say so. The precursor and the process may never have been tried, and volatility wasn't calculated. * marks an adsorbed species, (g) a gas and (s) a solid. Formulas show which atoms are joined, and no multiple bonds.", "caveat": "In rev-vdW-DF2's tests of this slab with Cl, CO and an adatom, a finer k-mesh than the energies' moved an energy of adsorption by up to 0.02 eV (1.0%), a wider cell (where the site was the same) by 0.008 eV (0.4%), and more held layers by 0.09 eV (4.8%), where the percentages are of those energies' mean size.", "series": ["Thermal ALD on Ru(10-11) with O2 and then H2, in which the metal's precursor changes", "Thermal ALD on Ru(10-11) from Ru(chd)(CO)3, in which the co-reactant changes", "Thermal ALD from Ru(chd)(CO)3 and O2 and then H2, in which the film or its face changes"], "conditions": "Ru(chd)(CO)3 at 10 Pa for 2 s, then O2 at 100 Pa for 10 s, then H2 at 100 Pa for 10 s, each followed by 5 s in vacuum.", "method": {"slab": "The slab was cut from the crystal at rev-vdW-DF2's lattice (a = 2.711, c = 4.276 Å), and is 6.5 Å thick, with its lowest 50% of atoms held. In rev-vdW-DF2 its surface energy is 10% above that of the lowest face that was tried, (0001).", "dft": "Plane-wave PAW DFT in our DFT code. Each adsorbed fragment and each step was calculated alone on a slab about 11 to 14 Å wide. Learned potentials proposed poses and paths, and rev-vdW-DF2 gave the structures and the adsorbates' harmonic vibrations. r²SCAN+rVV10, optB88-vdW and RPBE are single points on those. optB88-vdW is close kin to rev-vdW-DF2, so their agreement shows little. RPBE has no dispersion, and can leave a molecule unbound on those structures, which acts as a false barrier to its landing, so its kinetics means little for bulky precursors.", "network": "The steps were listed by rule: the loss of each ligand, the scissions of small fragments, chosen transfers of H and of ligands, and the ways to volatile products. A step outside that list may be faster. A metal complex or silane that any of our cycles doses is taken only in the pose in which it lands, even where a step makes it on the face. Some have a form that is lower by 0.2 to about 2 eV, so such a step can be far too slow. A larger ligand breaks down only by the one or two routes that a rough search with the learned potential PET-MAD found easiest, and takes H in one order. That choice matters: for one Ru precursor, adding other cycles' carbon fragments cut the growth 7 to 600 times, and the precursor's own deposition thousands of times.", "rates": "Harmonic transition-state theory, on the adsorbates' own modes less a saddle's lowest, with those under 50 cm⁻¹ raised to that, and ideal gases with their full entropy. There's no tunnelling, and equivalent paths count once. Diffusion and a molecule's landing in its adsorbed state are assumed to have no barrier. An atom joins or leaves a solid, with no barrier, as a bare adatom. On a flat face a lone one usually lies well above the solid, so the last ligand may leave more easily at a real step or island. A metal atom can also do so with one of the face's O, as at a kink, and in a further run with one halogen. Either can give etching, which may or may not be real. Where DFT's layers of a compound film's own elements, or of Al or Zn, gather into islands, atoms also pass straight between those and the solids, which can speed etching as well as growth, though a step's values are a lone adatom's. Other atoms first have to leave theirs.", "simulation": "Our own mean-field rate equations, with 15 sites a nm² and nothing fitted to measurements, ran from the clean face for up to 100 cycles. Residues can go on building up for thousands, so even a growth that isn't marked as still changing may later fall, or stop. By-products never return, one with a metal, Si or B but no C or H leaves no faster than its vapour pressure in that functional allows (where it isn't also a reactant, and the calculated solids and 100 Pa of O2 can make it up; RPBE's is often many powers of ten above the others', and can give false etching), and the face keeps its structure. In a cycle, residues stay on top and block the face, and a solid that their chemical potentials favour is only noted. The precursor was also run by itself, on the steps that all its cycles on this face share, and once more with its metal's carbides, nitrides, oxides and phosphides free to grow and one atomic layer of the film within reach. Any carbon of its own can also become graphite, with no barrier, in a third such run, and in no other. In those three its own O, and its N except on a nitride, are crowded as its other fragments are. No other solid has a surface of its own, so the model can miss the growth of an oxide that ends a real window. The cycles ended sooner only where they repeated exactly, or were very slow to integrate. Any others are marked as still changing if their deposit varied by over 5% plus 0.005 atoms a nm² in the last 30, unless they swing. A swing's mean can depend on the time steps. Bare foreign adatoms that are under 1e-20 a site name no solid, unless the face also holds islands of them, or bare carbon chains.", "crowding": "A fragment's binding weakens as in DFT's layers of it, or of one with the same two or more atoms other than H, and steeply beyond the densest, which a small cell can make too sharp for a large ligand. Any other, and NH3, is raised by the layer's spreading pressure times its van der Waals footprint, and if it's volatile by at most its binding. Any attraction in DFT's layers is left out, unless single atoms gather into islands. A gas with a calculated vapour pressure counts as volatile above 1e-4 Pa, a sharp switch that can itself start or stop the growth. Only this cycle's own layers lend their curves, so another cycle on this face may crowd the same fragment differently. A molecule that may lie on top of the layer takes almost no room, so one that evaporates slowly can pile up past a layer. A metal complex's saddle is raised as its reactants are, and any other by the mean of its two sides. There are no hydrogen bonds between unlike species, so NH3 and H2O are hindered too much. In 5678 of our rev-vdW-DF2 calculations of a fragment or a saddle in a layer of another, made after this rule was chosen, the mean rise was 0.52 eV, and 0.80 eV by this rule, whose mean error was 0.50 eV (77% of the rises' mean size). 40% of those layers were of O, CO, Cl or F, and 75% on pure metals. A full layer can jam, since a step's products need their whole size in it, which can give a false lack of growth. Growth can be very sensitive to those sizes: making one residue 7% smaller cut one cycle's a hundredfold, and giving fragments that differ only in H their own sizes, in place of one, moved some onsets by over 200 K, in several functionals alike. The model also assumes that H crowds only H, that bare metal atoms crowd only each other, that a co-reactant's own O, N, halogen, Si, B, Al or Zn species crowd only each other (but for O beside a halide or oxide precursor), and that all the rest crowd each other. In DFT's layers those groups do crowd each other. The assumption stands in for a real layer's defects and for reactions on top of it, so the groups' amounts can add up to more than a real face holds. One further run has a single group. Where a layer was calculated in two cells, and its lone fragment binds more strongly in the wider one than in the narrower, that gain is left out, as is any smaller repulsion. Here an adsorbed metal atom with two or more O and nothing else is crowded as those O are, since by its footprint it would take the place of a layer of O. DFT's few cells of such oxides among O crowd them less than that, so their escape may be underestimated."}, "checks_against_measurements": ["This model missed our pass mark against published processes (70% of each outcome right, and temperatures within 50 K, better than guessing their median and 75% in order). So did an earlier version, whose cases guided its changes. It ran at its own doses, on flat faces, and is fitted to no case, but wasn't built blind to any. Growth counted, self-limited or not, at any temperature that the paper tried, unless one foreign solid stayed favoured. The figures are rev-vdW-DF2's. Its new cases are too few for a pass. Of 6 processes that grew the metal, it grew it in 3, but all of those are just old cases with one more dose. In 6 that grew an oxide or a nitride, it grew no metal, but nothing else either. For 7 precursors, its temperatures of decomposition were a mean 219 K from the published ones (42% of the absolute temperature; +162 K with its sign), or 120 K (23%; +40 K) if their carbon can become graphite, against 85 K for guessing their median. Many of the published ones are only upper bounds, and one is disputed. On the old cases, which are no test of the changes, it grew the metal in 19 of the 24 that did (RPBE in 4, and rev-vdW-DF2 in 2 if every adsorbate crowds every other), and wrongly in 3 of the 11 that didn't. It was off by 78 K (16%; +58 K) in 18 lowest reported temperatures of growth, against 47 K for guessing, and by 267 K (50%; +255 K) in 8 of decomposition, or 126 K (24%; +37 K) with graphite, against 86 K. Temperatures outside 50 to 650 °C count as those ends, and without graphite 9 of the 15 precursors didn't decompose below 650 °C. Most of the processes that grew the metal burn the ligands of Ru, Rh or Ir, and none confirms the model's growth from a chloride, or of a silicide or an aluminide.", "The model also missed our pass mark on published processes for Co, Cu, Ni, Pt, W and four nitrides, with no silicide or aluminide among them. They were listed beforehand, but the model was then changed after runs on closely related cycles, and a few weren't calculated. In rev-vdW-DF2 it grew the metal in 13 of 15 that did (7 if every adsorbate crowds every other, and 4 in RPBE), though two of those were only a Cu precursor's own decomposition. The count stayed at 13 until more of nitrogen's steps were added, which made it 14, but that came after these results had been seen, so the gain is no test. It grew the metal in just 2 of 12 more that had been set aside as poorer tests. It grew a conducting nitride in 2 of 10 that did, and only from 450 °C. Of 28 that gave an oxide, another nitride or nothing, it wrongly grew the conductor in 11 (4 with that crowding), and nothing in 14. With O₂ or O₃ as the only co-reactant, all 12 processes of Co, Cu, Ni and W really gave oxides, but it gave the metal in 7. It was off by a mean 122 K (23% of the absolute temperature; +89 K with its sign) in 11 lowest reported temperatures of growth, most of all on the nitrides, against 79 K for guessing their median. In 11 temperatures of decomposition, many only bounds and none on Cu or Ni, it was off by 264 K (51%; +264 K), or 135 K (26%; +84 K) with graphite, against 66 K. Those figures count as 650 °C the 2 that didn't grow below that, and the 7 that didn't decompose (1 with graphite).", "Against the tabulated enthalpies of 26 whole reactions of 12 precursors (halides, carbonyls and RuO₄), for each molecule of precursor, the mean absolute error was 1.57 eV (47% of the mean size) in rev-vdW-DF2, 1.59 (47%) in r²SCAN+rVV10, 1.94 (57%) in optB88-vdW and 1.76 (52%) in RPBE. Every one was too far uphill in every method, so the methods' spread doesn't show this error. VASP repeated three of them in all but RPBE, and was a further 0.05 to 0.36 eV uphill (2% to 13% of the error). In rev-vdW-DF2, 93 differences between them of over 0.3 eV (5.1 on average) were 15% off, and 95% had the right sign. So rev-vdW-DF2 missed our pass mark (0.5 eV and 15%). For 3 that burn two precursors' ligands, the mean absolute error was 5.53 eV (8.9% of the mean size) in rev-vdW-DF2, 4.46 (7.1%) in r²SCAN+rVV10, 5.67 (9.1%) in optB88-vdW and 4.88 (7.8%) in RPBE. So rev-vdW-DF2 missed our pass mark (the same).", "Against 15 barriers of small molecules on Ru, Rh, Ir and NiAl, derived from measurements (three are those of functionals that match molecular beams, one of them RPBE), the mean absolute error was 0.41 eV (46% of the mean size) in rev-vdW-DF2, 0.50 (55%) in r²SCAN+rVV10, 0.35 (39%) in optB88-vdW and 0.16 (18%) in RPBE. On average rev-vdW-DF2 put the 7 from the gas 0.56 eV (77%) too low, the 5 splittings on the surface 0.29 eV (31%) too low and the 3 recombinations 0.28 eV (22%) too high. In rev-vdW-DF2, 29 differences between them of over 0.2 eV (0.87 on average) were 58% off, and 86% had the right sign. So rev-vdW-DF2 missed our pass mark (0.2 eV and 25%, with differences under 50% off and 85% right in sign). RPBE met it. Trends between faces are barely tested. No measured case had a halogen, a precursor or a large ligand, or was on Mo or a silicide.", "Against 9 binding energies of H, O and small molecules on Ru, Rh and Ir, derived from measurements, the mean absolute error was 0.33 eV (29% of the mean size) in rev-vdW-DF2, 0.49 (43%) in r²SCAN+rVV10, 0.33 (29%) in optB88-vdW and 0.29 (25%) in RPBE. In rev-vdW-DF2, all of them were too strong. RPBE's error is mostly that of NH₃ and two alkanes, which it binds too weakly or not at all. In rev-vdW-DF2, 7 differences between them of over 0.2 eV (0.61 on average) were 25% off, and 100% had the right sign. So rev-vdW-DF2 missed our pass mark (0.2 eV and 25%, with differences under 50% off and 85% right in sign). Trends between faces are barely tested. No measured case had a halogen, a precursor or a large ligand, or was on Mo or a compound."], "this_network": {"fragments": 95, "steps": {"with a saddle": 155, "with no saddle on their lowest proposed path": 3, "with an estimated top": 5}, "layers": 11}, "how_steps_are_given": "Each functional's list is the reaction energy and the barrier (electronic, in eV), and log10 of the rate constant per second at 200, 300 and 400 °C. All are for the bare face, and count from reactants that lie apart, so crowding changes them. A rate is the constant times each reactant's coverage, and a landing's is for one site at its dose's pressure. The bonds and the prefactor are rev-vdW-DF2's, and the prefactor goes with the electronic barrier at 300 °C. The lists of fastest steps rank only scissions, chosen transfers and desorption, and not additions or most other reverse steps, which may be faster.", "cycle": {"simulation": "rev-vdW-DF2's at 75 °C", "outcome": "self-limited growth", "its last cycle's balance for each Ru atom, to two figures, without traces but with side reactions, which an endless supply of gas can make huge": "Ru(chd)(CO)3(g) + 1.9 H2(g) + 2.9 O2(g) → Ru(s) + C6H6(g) + 2.8 CO2(g) + 0.23 CO(g) + 2.9 H2O(g)", "doubt": "For its gases to leave at 75 °C, the model's crowding has to weaken their binding: C6H6's by at least 1.4 eV. On a real face they may stay, or react in another way.", "route": "One closed route along that cycle's net flows, for one unit of Ru. Others run beside it, so its net reaction needn't be the balance. On balance this route takes up no H2.", "net": {"reaction": "Ru(chd)(CO)3(g) + 2 O2(g) → Ru(s) + C6H6(g) + 3 CO2(g) + H2O(g)", "electronic energy, and free energy at 200, 300 and 400 °C with each gas at 1 bar, in eV": {"rev-vdW-DF2": [-9.4, -10.47, -10.69, -10.92], "r²SCAN+rVV10": [-9.28, -10.35, -10.57, -10.8], "optB88-vdW": [-9.34, -10.41, -10.63, -10.86], "RPBE": [-9.38, -10.44, -10.67, -10.89]}, "agreement": "The functionals agree on the sign at 300 °C, where they differ by up to 0.12 eV, or 1% of its mean size.", "by_other_methods": {"about": "Enthalpy at 298 K, partly from measurement. The gases and the solid's free atoms are in each method, in Gaussians, with rev-vdW-DF2's vibrations. It has no spin–orbit coupling, whose lowering of a heavy atom would put deposition further downhill. No rate or simulation uses it. Against the tabulated enthalpies of 12 reductions of gaseous halides and oxides by H₂, the mean absolute error was 0.46 eV (20% of the mean size) in ωB97M-V, 0.55 (23%) in ωB97M(2) and 0.35 (15%) in CCSD(T). So ωB97M-V missed our pass mark (0.5 eV and 15%). On the 26 reactions by which the slabs' methods were checked, the mean absolute error was 0.72 eV (21% of the mean size) in ωB97M-V, 0.85 (25%) in ωB97M(2) and 0.32 (9.4%) in CCSD(T). On the 3 that burn ligands, the mean absolute error was 1.68 eV (2.7% of the mean size) in ωB97M-V, 1.68 (2.7%) in ωB97M(2) and 0.32 (2.1%) in CCSD(T) (on the 1 that gave a value). No scored case had Rh or Ir.", "enthalpy_at_25_°C_eV": {"CCSD(T)": -9.57, "ωB97M-V": -10.11, "ωB97M(2)": -9.17}}}, "doses": [{"dose": "Ru(chd)(CO)3", "sum": "Ru(chd)(CO)3(g) → Ru(s) + C6H6(g) + H2(g) + 3 CO*", "steps": [{"step": "Ru(chd)(CO)3(g) → Ru(chd)(CO)3*", "rev-vdW-DF2": [-4.48, 0.0, 3.7, 3.7, 3.6], "r²SCAN+rVV10": [-5.22, 0.0, 3.7, 3.7, 3.6], "optB88-vdW": [-4.17, 0.0, 3.7, 3.7, 3.6], "RPBE": [-1.57, 0.0, 3.7, 3.7, 3.6]}, {"step": "Ru(chd)(CO)3* → Ru(cyclo[CH2CHCHCHCHCH])(CO)3* + H*", "rev-vdW-DF2": [-0.83, 0.29, 11.1, 11.4, 11.7], "r²SCAN+rVV10": [-0.91, 0.31, 10.9, 11.3, 11.5], "optB88-vdW": [-0.8, 0.37, 10.3, 10.8, 11.1], "RPBE": [-0.74, 0.41, 9.9, 10.4, 10.8], "bonds_at_the_saddle": "C–H 1.50 Å", "log10_prefactor": 14.0}, {"step": "Ru(cyclo[CH2CHCHCHCHCH])(CO)3* → Ru(CO)3* + cyclo[CH2CHCHCHCHCH]*", "rev-vdW-DF2": [-0.22, 0.52, 7.9, 8.9, 9.6], "r²SCAN+rVV10": [-0.2, 0.6, 7.0, 8.1, 8.9], "optB88-vdW": [-0.18, 0.44, 8.8, 9.6, 10.2], "RPBE": [-0.15, 0.37, 9.5, 10.2, 10.7], "bonds_at_the_saddle": "Ru–C 2.64 Å", "log10_prefactor": 13.4}, {"step": "cyclo[CH2CHCHCHCHCH]* → C6H6* + H*", "rev-vdW-DF2": [-0.8, 0.26, 10.2, 10.6, 10.9], "r²SCAN+rVV10": [-0.92, 0.22, 10.6, 10.9, 11.1], "optB88-vdW": [-0.66, 0.37, 9.1, 9.7, 10.1], "RPBE": [-0.6, 0.42, 8.5, 9.2, 9.6], "bonds_at_the_saddle": "C–H 1.16 Å", "log10_prefactor": 12.9}, {"step": "C6H6* → C6H6(g)", "rev-vdW-DF2": [2.67, 2.67, -11.5, -6.5, -3.0], "r²SCAN+rVV10": [3.08, 3.08, -15.8, -10.0, -6.0], "optB88-vdW": [2.39, 2.39, -8.5, -4.0, -0.9], "RPBE": [0.83, 0.83, 8.2, 9.7, 10.8], "log10_prefactor": 17.0}, {"step": "Ru(CO)3* → Ru(CO)2* + CO*", "rev-vdW-DF2": [-0.7, 0.04, 12.7, 12.8, 12.9], "r²SCAN+rVV10": [-0.81, 0.02, 13.0, 13.1, 13.1], "optB88-vdW": [-0.61, 0.0, 13.0, 13.1, 13.1], "RPBE": [-0.59, 0.0, 13.0, 13.1, 13.1], "bonds_at_the_saddle": "Ru–C 2.80 Å", "log10_prefactor": 13.2}, {"step": "Ru(CO)2* → Ru(CO)* + CO*", "rev-vdW-DF2": [-0.04, 0.39, 9.2, 9.9, 10.4], "r²SCAN+rVV10": [0.04, 0.43, 8.7, 9.5, 10.1], "optB88-vdW": [-0.06, 0.31, 9.9, 10.5, 11.0], "RPBE": [-0.16, 0.25, 10.6, 11.1, 11.4], "bonds_at_the_saddle": "Ru–C 3.05 Å", "log10_prefactor": 13.3}, {"step": "Ru(CO)* → Ru* + CO*", "rev-vdW-DF2": [-0.08, 0.18, 10.7, 11.1, 11.4], "r²SCAN+rVV10": [-0.01, 0.2, 10.5, 10.9, 11.2], "optB88-vdW": [-0.09, 0.08, 11.8, 12.0, 12.1], "RPBE": [-0.09, 0.04, 12.2, 12.3, 12.4], "bonds_at_the_saddle": "Ru–C 2.91 Å", "log10_prefactor": 12.7}, {"step": "2 H* → H2*, with no saddle by assumption", "note": "Many starts of H2* fell apart as they relaxed on the learned potential PET-MAD, so the simulation lets it split and rejoin with no saddle, beside any path that has one. DFT didn't test that.", "reaction_energy_eV": {"rev-vdW-DF2": 0.81, "r²SCAN+rVV10": 0.92, "optB88-vdW": 0.74, "RPBE": 0.74}}, {"step": "H2* → H2(g)", "rev-vdW-DF2": [0.53, 0.53, 9.0, 9.9, 10.5], "r²SCAN+rVV10": [0.68, 0.68, 7.4, 8.6, 9.4], "optB88-vdW": [0.47, 0.47, 9.6, 10.4, 10.9], "RPBE": [0.32, 0.32, 11.3, 11.8, 12.1], "log10_prefactor": 14.6}, {"step": "Ru* → Ru(s)", "reaction_energy_eV": {"rev-vdW-DF2": -0.82, "r²SCAN+rVV10": -0.86, "optB88-vdW": -0.75, "RPBE": -0.7}}]}, {"dose": "O2", "sum": "2 O2(g) + 3 CO* → 3 CO2(g) + O*", "steps": [{"step": "O2(g) → O2*", "times": "2", "rev-vdW-DF2": [-2.42, 0.0, 5.2, 5.1, 5.1], "r²SCAN+rVV10": [-2.37, 0.0, 5.2, 5.1, 5.1], "optB88-vdW": [-2.47, 0.0, 5.2, 5.1, 5.1], "RPBE": [-1.76, 0.0, 5.2, 5.1, 5.1]}, {"step": "O2* → 2 O*, with no saddle by assumption", "times": "2", "note": "Many starts of O2* fell apart as they relaxed on the learned potential PET-MAD, so the simulation lets it split and rejoin with no saddle, beside any path that has one. DFT didn't test that.", "reaction_energy_eV": {"rev-vdW-DF2": -3.86, "r²SCAN+rVV10": -4.11, "optB88-vdW": -3.81, "RPBE": -3.61}}, {"step": "CO* + O* → CO2*", "times": "3", "rev-vdW-DF2": [1.28, 1.52, -3.3, -0.5, 1.5], "r²SCAN+rVV10": [1.24, 1.58, -4.0, -1.0, 1.0], "optB88-vdW": [1.27, 1.46, -2.7, 0.1, 2.0], "RPBE": [1.4, 1.51, -3.2, -0.4, 1.6], "bonds_at_the_saddle": "C–O 1.68 Å", "log10_prefactor": 12.9}, {"step": "CO2* → CO2(g)", "times": "3", "rev-vdW-DF2": [0.86, 0.86, 7.4, 9.0, 10.1], "r²SCAN+rVV10": [1.14, 1.14, 4.4, 6.5, 8.0], "optB88-vdW": [0.79, 0.79, 8.1, 9.6, 10.6], "RPBE": [-0.15, 0.0, 13.0, 13.1, 13.1], "log10_prefactor": 16.5}]}, {"dose": "H2", "sum": "H2(g) + O* → H2O(g)", "steps": [{"step": "H2(g) → H2*", "rev-vdW-DF2": [-0.53, 0.0, 5.8, 5.7, 5.7], "r²SCAN+rVV10": [-0.68, 0.0, 5.8, 5.7, 5.7], "optB88-vdW": [-0.47, 0.0, 5.8, 5.7, 5.7], "RPBE": [-0.32, 0.0, 5.8, 5.7, 5.7]}, {"step": "H2* → 2 H*, with no saddle by assumption", "note": "Many starts of H2* fell apart as they relaxed on the learned potential PET-MAD, so the simulation lets it split and rejoin with no saddle, beside any path that has one. DFT didn't test that.", "reaction_energy_eV": {"rev-vdW-DF2": -0.81, "r²SCAN+rVV10": -0.92, "optB88-vdW": -0.74, "RPBE": -0.74}}, {"step": "H* + O* → OH*", "times": "2", "rev-vdW-DF2": [0.59, 1.33, -0.3, 2.1, 3.8], "r²SCAN+rVV10": [0.61, 1.43, -1.4, 1.2, 3.0], "optB88-vdW": [0.55, 1.32, -0.2, 2.1, 3.8], "RPBE": [0.6, 1.34, -0.4, 2.0, 3.7], "bonds_at_the_saddle": "O–H 1.35 Å", "log10_prefactor": 13.8}, {"step": "2 OH* → H2O* + O*", "rev-vdW-DF2": [0.23, 0.61, 6.4, 7.5, 8.3], "r²SCAN+rVV10": [0.36, 0.72, 5.2, 6.5, 7.4], "optB88-vdW": [0.21, 0.56, 6.9, 7.9, 8.6], "RPBE": [-0.07, 0.46, 8.0, 8.8, 9.4], "bonds_at_the_saddle": "O–H 1.05 Å, H–O 1.48 Å", "log10_prefactor": 12.8}, {"step": "H2O* → H2O(g)", "rev-vdW-DF2": [0.65, 0.65, 8.6, 9.6, 10.3], "r²SCAN+rVV10": [0.78, 0.78, 7.3, 8.5, 9.4], "optB88-vdW": [0.66, 0.66, 8.5, 9.6, 10.2], "RPBE": [0.26, 0.26, 12.8, 13.1, 13.1], "log10_prefactor": 15.4}]}]}, "competing_reactions": {"fastest_steps_of_each_reactant_and_ligand": {"Ru(chd)(CO)3*": [{"step": "Ru(chd)(CO)3* → Ru(cyclo[CH2CHCHCHCHCH])(CO)3* + H*", "values": "as above"}, {"step": "Ru(chd)(CO)3* → Ru(chd)(CO)2* + CO*", "note": "Its lowest proposed path had no saddle. Any further barrier is the height of a pose on that path over the lowest one.", "rev-vdW-DF2": [0.17, 10.9, 11.3, 11.5], "r²SCAN+rVV10": [-0.53, 0.29, 9.6, 10.2, 10.6], "optB88-vdW": [0.1, 11.6, 11.9, 12.0], "RPBE": [-0.86, 0.0, 12.8, 12.8, 12.8], "log10_prefactor": 12.8}, {"step": "Ru(chd)(CO)3* → Ru(CO)3* + chd*", "rev-vdW-DF2": [-0.37, 9.7, 10.2, 10.6], "r²SCAN+rVV10": [-0.4, 0.29, 9.6, 10.1, 10.5], "optB88-vdW": [-0.3, 0.21, 10.5, 10.9, 11.1], "RPBE": [-0.23, 0.16, 10.9, 11.2, 11.4], "bonds_at_the_saddle": "Ru–C 2.75 Å", "log10_prefactor": 12.7}, {"step": "Ru(chd)(CO)3* → Ru(chd)(CO)3(g)", "rev-vdW-DF2": [4.48, 4.48, -28.7, -20.2, -14.3], "r²SCAN+rVV10": [5.22, 5.22, -36.5, -26.7, -19.8], "optB88-vdW": [4.17, 4.17, -25.4, -17.5, -12.0], "RPBE": [1.57, 1.57, 2.3, 5.3, 7.5], "log10_prefactor": 19.2}], "O2*": [{"step": "O2* → 2 O*", "note": "Its lowest proposed path had no saddle. Any further barrier is the height of a pose on that path over the lowest one.", "rev-vdW-DF2": [-3.86, 0.0, 13.0, 13.1, 13.1], "r²SCAN+rVV10": [-4.11, 0.0, 13.0, 13.1, 13.1], "optB88-vdW": [-3.81, 0.0, 13.0, 13.1, 13.1], "RPBE": [-3.61, 0.0, 13.0, 13.1, 13.1], "log10_prefactor": 13.1}, {"step": "O2* → O2(g)", "rev-vdW-DF2": [2.42, 2.42, -9.1, -4.7, -1.7], "r²SCAN+rVV10": [2.37, 2.37, -8.6, -4.3, -1.3], "optB88-vdW": [2.47, 2.47, -9.6, -5.1, -2.0], "RPBE": [1.76, 1.76, -2.1, 1.1, 3.3], "log10_prefactor": 16.6}], "H2*": [{"step": "H2* → 2 H*", "rev-vdW-DF2": [-0.81, 0.03, 13.0, 13.1, 13.1], "r²SCAN+rVV10": [-0.92, 0.02, 13.0, 13.1, 13.1], "optB88-vdW": [-0.74, 0.05, 12.9, 12.9, 12.9], "RPBE": [-0.74, 0.04, 13.0, 13.0, 13.0], "bonds_at_the_saddle": "H–H 1.07 Å", "log10_prefactor": 13.3}, {"step": "H2* → H2(g)", "values": "as above"}], "chd*": [{"step": "chd* → cyclo[CH2CHCHCHCHCH]* + H*", "rev-vdW-DF2": [-0.67, 0.0, 13.0, 13.1, 13.1], "r²SCAN+rVV10": [-0.71, 0.03, 13.0, 13.1, 13.1], "optB88-vdW": [-0.68, 0.0, 13.0, 13.1, 13.1], "RPBE": [-0.65, 0.0, 13.0, 13.1, 13.1], "bonds_at_the_saddle": "C–H 1.39 Å", "log10_prefactor": 13.1}, {"step": "chd* → chd(g)", "rev-vdW-DF2": [2.73, 2.73, -10.9, -5.7, -2.2], "r²SCAN+rVV10": [3.18, 3.18, -15.7, -9.7, -5.5], "optB88-vdW": [2.5, 2.5, -8.4, -3.7, -0.4], "RPBE": [0.89, 0.89, 8.7, 10.4, 11.6], "log10_prefactor": 18.3}], "CO*": [{"step": "CO* → C* + O*", "rev-vdW-DF2": [-0.78, 1.51, -3.3, -0.5, 1.4], "r²SCAN+rVV10": [-0.95, 1.5, -3.2, -0.5, 1.4], "optB88-vdW": [-0.69, 1.59, -4.1, -1.3, 0.8], "RPBE": [-0.52, 1.73, -5.6, -2.5, -0.3], "bonds_at_the_saddle": "C–O 1.76 Å", "log10_prefactor": 12.7}, {"step": "CO* → CO(g)", "rev-vdW-DF2": [2.19, 2.19, -6.9, -2.9, -0.2], "r²SCAN+rVV10": [2.37, 2.37, -8.8, -4.5, -1.5], "optB88-vdW": [2.07, 2.07, -5.6, -1.8, 0.7], "RPBE": [1.63, 1.63, -0.9, 2.0, 4.0], "log10_prefactor": 16.3}]}, "the_precursor_alone": {"about": "One dose and purge of the precursor on the clean face at 400 °C, in rev-vdW-DF2's simulation.", "gases_given_off_less_taken_up_per_nm2": {"CO(g)": 190000, "Ru(chd)(CO)3(g)": -64000, "H2(g)": 64000, "C6H6(g)": 64000, "chd(g)": 310}, "left_on_each_nm2": {"CCHCHC*": 4.4, "C2*": 0.094}, "one_of_its_routes": "Ru(chd)(CO)3(g) → Ru(s) + C6H6(g) + 3 CO(g) + H2(g)", "steps": [{"step": "Ru(chd)(CO)3(g) → Ru(chd)(CO)3*", "values": "as above"}, {"step": "Ru(chd)(CO)3* → Ru(cyclo[CH2CHCHCHCHCH])(CO)3* + H*", "values": "as above"}, {"step": "Ru(cyclo[CH2CHCHCHCHCH])(CO)3* → Ru(CO)3* + cyclo[CH2CHCHCHCHCH]*", "values": "as above"}, {"step": "cyclo[CH2CHCHCHCHCH]* → C6H6* + H*", "values": "as above"}, {"step": "C6H6* → C6H6(g)", "values": "as above"}, {"step": "Ru(CO)3* → Ru(CO)2* + CO*", "values": "as above"}, {"step": "Ru(CO)2* → Ru(CO)* + CO*", "values": "as above"}, {"step": "Ru(CO)* → Ru* + CO*", "values": "as above"}, {"step": "CO* → CO(g)", "times": "3", "values": "as above"}, {"step": "2 H* → H2*, with no saddle by assumption", "values": "as above"}, {"step": "H2* → H2(g)", "values": "as above"}, {"step": "Ru* → Ru(s)", "values": "as above"}]}, "by_thermodynamics": {"about": "Each reactant's most favourable overall reaction by itself or with the film, whatever its rate, among the calculated solids and this network's gases, by rev-vdW-DF2's free energy at 300 °C.", "Ru(chd)(CO)3": {"reaction": "Ru(chd)(CO)3(g) → Ru(s) + 11/2 C(s) + 3/2 CO2(g) + 2 CH4(g)", "electronic energy, and free energy at 200, 300 and 400 °C with each gas at 1 bar, in eV": {"rev-vdW-DF2": [-3.62, -4.99, -5.26, -5.51], "r²SCAN+rVV10": [-3.72, -5.1, -5.36, -5.61], "optB88-vdW": [-3.59, -4.96, -5.23, -5.48], "RPBE": [-2.92, -4.29, -4.55, -4.81]}, "agreement": "The functionals agree on the sign at 300 °C, where they differ by up to 0.81 eV, or 16% of its mean size."}, "O2": {"reaction": "Ru(s) + O2(g) → RuO2(s)", "electronic energy, and free energy at 200, 300 and 400 °C with each gas at 1 bar, in eV": {"rev-vdW-DF2": [-3.52, -2.56, -2.37, -2.18], "r²SCAN+rVV10": [-3.73, -2.77, -2.58, -2.4], "optB88-vdW": [-3.79, -2.83, -2.64, -2.45], "RPBE": [-2.5, -1.54, -1.35, -1.16]}, "agreement": "The functionals agree on the sign at 300 °C, where they differ by up to 1.29 eV, or 58% of its mean size."}, "H2": "none"}, "decomposition_in_the_gas": {"method": "Single points in Gaussian bases in our DFT code, on PBE0-D3(BJ) structures, for the single steps that a search with the learned potential OrbMol-v2 found likeliest. Saddles have transition-state theory's rates, and bonds that break without one a ceiling, from rejoining at every collision. The rates are for 10 Pa of the vapour in 100 Pa of N2, and are forward ones alone, so less is lost where the products rejoin. Surfaces, chains and routes of several steps aren't counted, and can be far faster. Against 5 measured rates of silanes' and aluminium alkyls' eliminations at high pressure, the rates were off by a mean factor of 18.1 in ωB97M-V, 19.8 in PBE0-D3(BJ) and 86.0 in r²SCAN-D4. As free-energy barriers, in ωB97M-V, 8 differences between them of over 0.2 eV (0.68 on average) were 29% off, and 100% had the right sign. So ωB97M-V missed our pass mark (tenfold, with differences under 50% off and 85% right in sign). No transition metal's rate was checked, nor the slowing at low pressure. These rates aren't in the simulation.", "Ru(chd)(CO)3": {"fastest_at_400_°C": "Ru(chd)(CO)3 → Ru(chd)(CO)2 + CO", "doubts": ["A cyclic diene can pass its hydrogens to the metal and on to another ligand, or lose them as H2, in several steps, which the total lacks."], "log10 of a ceiling on the calculated channels' forward rate per second at 200, 300 and 400 °C": {"ωB97M-V": [0.9, 4.0, 5.7], "PBE0-D3(BJ)": [-1.1, 2.3, 4.6], "r²SCAN-D4": [-1.6, 1.9, 4.3], "ωB97M(2)": [-0.6, 2.7, 4.9], "CCSD(T)": [0.6, 3.7, 5.6]}}, "O2": {"fastest_at_400_°C": "O2 → 2 O", "log10 of a ceiling on the calculated channels' forward rate per second at 200, 300 and 400 °C": {"ωB97M-V": [-48.3, -38.7, -32.0], "PBE0-D3(BJ)": [-49.1, -39.4, -32.5], "r²SCAN-D4": [-51.4, -41.2, -34.1], "ωB97M(2)": [-47.9, -38.4, -31.7], "CCSD(T)": [-45.8, -36.6, -30.2]}}, "H2": {"fastest_at_400_°C": "H2 → 2 H", "log10 of a ceiling on the calculated channels' forward rate per second at 200, 300 and 400 °C": {"ωB97M-V": [-39.8, -31.6, -25.8], "PBE0-D3(BJ)": [-38.0, -30.1, -24.5], "r²SCAN-D4": [-39.4, -31.3, -25.6], "ωB97M(2)": [-39.8, -31.6, -25.8], "CCSD(T)": [-40.2, -31.9, -26.1]}}}}, "simulated_growth": {"about": "Simulated every 25 °C. Growth is the metal's atoms a nm² in the last cycle, and counts from 0.15. It's unlimited, as in chemical vapour deposition, if it's over 30 or if a dose of the precursor by itself still deposits over a quarter as much after 200 to 1,900 s of it, on the shared steps, which lack any traps or routes that this cycle's add. That deposit may then still be changing, by tenfold or more. What one reactant deposits otherwise is named at about that share, and etching is a net loss of the metal. Such rates assume an endless supply of gas. Self-limited growth needn't be saturated, since the cycle may clear the residues that stop a reactant by itself. A window is where growth is self-limited, the metal's share of the deposit is within 9 at.% of the film's, the precursor doesn't go on depositing with its residues, and no foreign solid is named. One is named only if it's favoured at the end of every dose (in unlimited growth, of the precursor's), among the elements and the incomplete set of compounds, nearly all binary, that were calculated. The face also has to hold over one atom a nm² of each of its foreign elements, even if only in whole ligands, so a solid may be favoured within a window too. Of several, the one that gains most for each of its atoms is named, though another may be more stable. All four functionals put every checked deposition from a halide, a carbonyl or RuO4 too far uphill, by about half of its enthalpy's mean size, so a lack of growth, or etching, may be false even where they agree.", "doubt": "As the precursor lands, a ligand already lets go of much of its hold on the metal, so its binding includes that, and its first barriers aren't those of the whole molecule. Whether a search finds such a form is partly chance, and can make similar precursors' binding differ by over 2 eV. The precursor's carbon has no sink in the model's main runs, so any that stays shuts the face, and limits the growth by assumption. A lack of deposition by the precursor alone, or a window's upper end, is therefore no sign that it's stable. In the other limit, if its carbon can also become graphite with no barrier, which may be too easy, the precursor alone first goes on depositing at 75 °C in rev-vdW-DF2. Only bare C atoms and chains become graphite, so any other fragments can jam the face, and delay that by over 100 K. RuO3 leaves as fast as its vapour pressure in the model allows at 625 to 650 °C in r²SCAN+rVV10. That rate is an upper bound, and the pressure can be several powers of ten off, so any etching, onset or end of growth there is unsure. Near or below the simulated amounts of O*, DFT's layers rebuild the face or react, so their saturation is unsure, and a real face may go on reacting. Whether rev-vdW-DF2 has a window rests on which adsorbates are assumed to crowd each other.", "rev-vdW-DF2": {"outcomes": {"50 to 75 °C": "self-limited growth", "100 to 275 °C": "unlimited growth", "300 to 650 °C": "unlimited growth, with solid C favoured"}, "°C": [100, 150, 200, 250, 300, 350, 400], "Ru in a cycle": [5.3, 89, 1700, 18000, 110000, 130000, 72000], "Ru from the precursor alone, with no sink for its carbon": [2.2, 86, 1700, 18000, 77000, 1.0, 0], "Ru from the precursor alone, if its residues can form solids, and its carbon graphite, with no barrier": [2.2, 86, 1700, 18000, 110000, 130000, 120000], "C left in broken ligands by its first dose": [0, 0, 0, 0.013, 0.65, 8.9, 18]}, "r²SCAN+rVV10": {"outcomes": {"50 °C": "no growth of Ru", "75 to 100 °C": "self-limited growth", "125 to 275 °C": "unlimited growth", "300 to 650 °C": "unlimited growth, with solid C favoured"}, "°C": [100, 150, 200, 250, 300, 350, 400], "Ru in a cycle": [3.8, 15, 300, 4000, 33000, 120000, 120000], "Ru from the precursor alone, with no sink for its carbon": [0.27, 12, 300, 4000, 30000, 73000, 0], "Ru from the precursor alone, if its residues can form solids, and its carbon graphite, with no barrier": [0.27, 12, 300, 4000, 32000, 120000, 120000], "C left in broken ligands by its first dose": [0, 0, 0, 0.0058, 0.08, 1.6, 11], "at_50_°C_where_the_cycles_give_no_growth": {"left_on_each_nm2": {"H*": 13, "O*": 8.8, "RuO(chd)*": 2.1, "OH*": 0.15}, "most_limiting_step": "H* + O* → OH*, in the dose and purge of H2. Its barrier on the bare face is 1.43 eV. Made ten times faster both ways, it raises the growth a few cycles later from 7.8e-05 to 0.47, the most of 2 tried that pile up no residue. Over the last 20 of 200 more cycles the mean growth is 0.4 with that haste, and 7.7e-05 without."}}, "optB88-vdW": {"outcomes": {"50 to 75 °C": "self-limited growth", "100 °C": "unlimited growth", "125 to 150 °C": "unlimited growth, with solid C favoured", "175 to 250 °C": "unlimited growth", "275 to 550 °C": "unlimited growth, with solid C favoured", "575 °C": "the equations couldn't be integrated", "600 to 650 °C": "unlimited growth, with solid C favoured"}, "°C": [100, 150, 200, 250, 300, 350, 400], "Ru in a cycle": [7.2, 160, 2900, 28000, 110000, 130000, 110000], "Ru from the precursor alone, with no sink for its carbon": [4.0, 160, 2900, 28000, 99000, 5.4, 0], "Ru from the precursor alone, if its residues can form solids, and its carbon graphite, with no barrier": [4.0, 160, 2900, 28000, 110000, 130000, 120000], "C left in broken ligands by its first dose": [0, 0, 0, 0, 0.21, 8.8, 18]}, "RPBE": {"outcomes": {"50 °C": "self-limited growth", "75 to 275 °C": "unlimited growth", "300 to 425 °C": "unlimited growth, with solid C favoured", "450 to 500 °C": "unlimited growth", "525 to 650 °C": "etching"}, "°C": [100, 150, 200, 250, 300, 350, 400], "Ru in a cycle": [19, 300, 2500, 15000, 31000, 6300, 690], "Ru from the precursor alone, with no sink for its carbon": [17, 300, 0.77, 0.23, 0.014, 0.14], "Ru from the precursor alone, if its residues can form solids, and its carbon graphite, with no barrier": [17, 300, 2400, 7400, 8000, 2100, 490], "C left in broken ligands by its first dose": [0, 0, 0.026, 0.67, 7.4, 5.7, 4.4]}, "rev-vdW-DF2, if every adsorbate crowds every other": {"50 to 225 °C": "no growth of Ru, with solid RuO2 favoured", "250 to 650 °C": "unlimited growth, with solid C favoured"}}, "one_simulated_cycle": {"about": "Cycle 17 of rev-vdW-DF2's simulation at 75 °C, on each nm². Only the largest amounts are given.", "doses": [{"dose": "Ru(chd)(CO)3", "gases_given_off_less_taken_up": {"H2(g)": 3.8, "Ru(chd)(CO)3(g)": -3.6, "C6H6(g)": 3.6, "CO(g)": 0.82}, "left_after_its_purge": {"CO*": 10, "O*": 6.3, "H*": 6.2}}, {"dose": "O2", "gases_given_off_less_taken_up": {"O2(g)": -10, "CO2(g)": 10, "H2O(g)": 2.1, "H2(g)": 0.031}, "left_after_its_purge": {"O*": 15, "H*": 1.8}}, {"dose": "H2", "gases_given_off_less_taken_up": {"H2(g)": -11, "H2O(g)": 8.6}, "left_after_its_purge": {"H*": 6.4, "O*": 6.3}}]}, "simulated_window_up_to_400_°C": {"rev-vdW-DF2": "50 to 75 °C", "r²SCAN+rVV10": "75 to 100 °C", "optB88-vdW": "50 to 75 °C", "RPBE": "50 °C", "agreement": "All have one, but no temperature is in all of them.", "rev-vdW-DF2, if every adsorbate crowds every other": "none", "what the precursor's own deposition leaves of each window if its carbon can also become graphite with no barrier": {"rev-vdW-DF2": "50 to 75 °C", "r²SCAN+rVV10": "75 to 100 °C", "optB88-vdW": "50 to 75 °C", "RPBE": "50 °C"}, "caveat": "Within rev-vdW-DF2's window, a long dose of the precursor by itself favours solid C. It might go on decomposing on that solid, which the model can't show, so a real window may end far lower.", "solids_within_a_cycle": "At 75 °C rev-vdW-DF2 favours solid RuO2 after O2, by 0.86 eV an atom. The model keeps such atoms on top, for another dose to remove, so a real film may be less pure, or that solid."}}